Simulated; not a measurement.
{"step": "Co(CH2CHCH2)(CO)3* → Co(CO)3* + CH2CHCH2*", "covered_by": "H*, 12 in the cell, or 8.1 a nm²", "face": "CoSi₂(111)", "about": "Part of a network of reactions for the thermal atomic layer deposition of CoSi2 on itself. The slab was cut from the crystal at rev-vdW-DF2's lattice (a = 5.349 Å), and is 10.7 Å thick, with its lowest 50% of atoms held and Si outermost. In rev-vdW-DF2 it had the lowest surface energy of 18 endings of 9 low-index faces that aren't polar, each in its smallest cell, at chemical potentials midway between those of the film's equilibria with its two neighbouring solids. In rev-vdW-DF2's tests of this slab with Cl, CO and an adatom, a finer k-mesh than the energies' moved an energy of adsorption by up to 0.02 eV (1.6%), a wider cell (where the site was the same) by 0.01 eV (1.2%), and more held layers by 0.09 eV (7.5%), where the percentages are of those energies' mean size.", "method": "Plane-wave PAW DFT in our DFT code. rev-vdW-DF2 made the structures and vibrations, from starts that learned potentials proposed, and r²SCAN+rVV10, optB88-vdW and RPBE are single points on those structures. optB88-vdW is close kin to rev-vdW-DF2, so their agreement shows little. RPBE has no dispersion, so it binds large fragments too weakly, to the slab and to each other. A star marks what is adsorbed. Energies are electronic, with no zero-point energy unless they say so. PET-MAD ran with D3 dispersion. The slab is Co48Si96, with its lowest 72 atoms held, in a cell of 1.49 nm² by 30 Å, with a dipole correction. Its k-mesh is 2×2 shifted for structures and 3×3 shifted for energies, which are extrapolated from a Gaussian smearing of 0.2 eV. Each energy had a search for lower electronic states. rev-vdW-DF2's also tested for a magnet, and the other methods have spin only where it found one. In a bond or a structure the slab's atoms are marked (s) and the layer's (l), and z is from the slab's highest atom under the layer alone. Atoms count as bonded within 1.22 times the sum of their covalent radii plus 0.1 Å, and hollows of different stacking aren't told apart. Wavenumbers are with the slab held still, so by the reduced mass the stretch of a bond to one of its atoms is too low, by up to about half where that atom is much the lighter. The layer is held still too, so the stretch of a heavy atom's bond to one of its light atoms can be several times too low. The layer's copies are spectators, and whatever the equation names is added to them. Every structure has that same count, which stay whole on the slab but are arranged anew, and its energy is taken against the layer alone, as its own search arranged it, which needn't be the lowest way. What is added can squeeze the spectators into the rest of a small cell, which can cost more than on a wide face at this coverage. Only a metal atom that is added, bare or in a complex, may bond to spectators, and not if one of its ligands is their like. Any other bond to one counts as another species, and so as another step. Whether such a layer would form, or last at a process's temperature, isn't tested here. Each reactant and product is at its lowest found, in a cell of its own with the whole layer. But Co(CH2CHCH2)(CO)3* was sought by landing the free molecule, so a lower form may lie behind a barrier. A path may pass through such a form, and the values still count from the given one.", "the_layer_alone_in_rev-vdW-DF2": {"copies_by_their_bonds": {"H to 1 Co and 1 Si": 12}}, "search": "The learned potential PET-MAD began 32 scans, tried tops in 128 further arrangements of the spectators, and refined the lowest. Another search began from a low pose of Co(CH2CHCH2)(CO)3* that DFT had relaxed. DFT tried only the lowest few paths, and a lower one may exist. Moves between sites, of the spectators too, are taken to be faster than the step.", "known_errors": ["Against 15 barriers of small molecules on Ru, Rh, Ir and NiAl, derived from measurements (three are those of functionals that match molecular beams, one of them RPBE), the mean absolute error was 0.41 eV (46% of the mean size) in rev-vdW-DF2, 0.50 (55%) in r²SCAN+rVV10, 0.35 (39%) in optB88-vdW and 0.16 (18%) in RPBE. On average rev-vdW-DF2 put the 7 from the gas 0.56 eV (77%) too low, the 5 splittings on the surface 0.29 eV (31%) too low and the 3 recombinations 0.28 eV (22%) too high. In rev-vdW-DF2, 29 differences between them of over 0.2 eV (0.87 on average) were 58% off, and 86% had the right sign. So rev-vdW-DF2 missed our pass mark (0.2 eV and 25%, with differences under 50% off and 85% right in sign). RPBE met it. Trends between faces are barely tested. No measured case had a halogen, a precursor or a large ligand, or was on Mo or a silicide.", "In all 26 whole reactions that were checked against tabulated enthalpies (of metal halides, carbonyls and RuO₄), all four methods put the way from the gaseous precursor to the film too far uphill, by a mean 1.6 to 1.9 eV a molecule (47% to 57% of the mean size). Their spread doesn't show this error, and how it's shared among the steps is unknown.", "That check is of clean faces. Among spectators only two values were checked, water's binding among O on Ru and CO's barrier to burning among O on Rh (with 0.44 of a layer, against the measured 0.5), and the mean absolute error was 0.18 eV (20% of the mean size) in rev-vdW-DF2, 0.33 (37%) in r²SCAN+rVV10, 0.18 (21%) in optB88-vdW and 0.27 (30%) in RPBE. These are too few for a pass.", "A lower arrangement may exist. A fragment that is no step's reactant has seldom had such a start.", "Of 161 random states and tops on covered faces, a search twice as long from another seed found one lower by over 0.1 eV for 29 (18%), by 1.12 eV at most, and only a higher one for 25. It found one for 1 of the 2 that had none.", "In 14 random cases with no spin in the narrower cells, VASP's r²SCAN+rVV10 gave the saddles' heights over their two ends within 0.008 eV of this program's on average (1.0% of their mean size), and 0.04 eV at worst."], "outcome": "The top is a saddle that was converged on DFT's forces, with a negative curvature along its mode. DFT relaxations from its two sides gave the structures before and after it. Those could stop at 0.05 eV/Å, so either may be a shelf and no true minimum.", "top_above_the_reactants_eV": {"covered": {"rev-vdW-DF2": 0.52, "r²SCAN+rVV10": 0.53, "optB88-vdW": 0.49, "RPBE": 0.36, "range": "0.17 eV, 36% of their mean size (0.04 eV without RPBE)"}, "clean": {"rev-vdW-DF2": 0.87, "r²SCAN+rVV10": 0.89, "optB88-vdW": 0.86, "RPBE": 1.08}}, "top_above_the_free_molecule_eV": {"covered": {"r²SCAN+rVV10": -0.67, "optB88-vdW": -1.04, "RPBE": 0.72, "signs": "differ, but only by RPBE's"}, "clean": {"rev-vdW-DF2": 0.31, "r²SCAN+rVV10": 0.27, "optB88-vdW": 0.17, "RPBE": 1.37}}, "rates": {"about": "By transition-state theory, at kT/h over the highest in free energy of the top and the two sides, with no tunnelling, diffusion or count of equivalent paths. Where two fragments meet, a constant is per site, and is to be multiplied by both coverages. The adsorbate's atoms vibrate harmonically on a rigid slab, with imaginary modes and those under 50 cm⁻¹ raised to that, which understates the entropy of what is loosely bound. They leave out the layer's own vibrations and the entropy of its arrangements. The products apart have no energy here, so no rise to them is counted.", "°C": [200, 300, 400], "forward": {"rev-vdW-DF2_zero_point_change_to_the_top_eV": -0.05, "rev-vdW-DF2_prefactor_over_the_top_at_300_°C_per_s": "4.4e+13", "log10_rate_constant_per_s": {"rev-vdW-DF2": [8.5, 9.5, 10.2], "r²SCAN+rVV10": [8.5, 9.5, 10.1], "optB88-vdW": [8.9, 9.8, 10.5], "RPBE": [10.2, 10.9, 11.4], "range": [1.7, 1.4, 1.3], "range_without_RPBE": [0.4, 0.3, 0.4]}}, "from_the_gas": {"about": "Of an ideal gas that is trapped at every collision, and then either leaves or takes this step, on 15 sites a nm². It assumes a free way to where the path begins, which may be a ready hole in the layer, so the real chance may be orders of magnitude lower.", "collisions_per_site_and_s_at_10_Pa": [6000.0, 5400.0, 5000.0], "log10_chance_per_collision_if_the_way_in_is_free": {"rev-vdW-DF2": [0.0, -0.1, -0.3], "r²SCAN+rVV10": [0.0, -0.3, -0.7], "optB88-vdW": [0.0, 0.0, 0.0], "RPBE": [-13.5, -12.1, -11.0], "range": [13.5, 12.1, 11.0], "range_without_RPBE": [0.0, 0.3, 0.7]}}}, "in_rev-vdW-DF2": {"apart": {"Co(CH2CHCH2)(CO)3*": "Co to 1 Si; C to 1 Si (×2)"}, "along_the_path": {"before": {"eV_against_the_top_on_the_structures_mesh": -0.52, "parting_Co1–C7_Å": 2.13, "bonded": "Co to 1 Si; C to 1 Si (×2)"}, "top": {"eV_against_the_top_on_the_structures_mesh": 0.0, "parting_Co1–C7_Å": 3.05, "bonded": "Co to 1 Co and 1 Si; C to 1 Si (×2)"}, "after": {"eV_against_the_top_on_the_structures_mesh": -0.75, "parting_Co1–C7_Å": 4.39, "bonded": "Co to 4 Si; C to 1 Si (×2)"}}, "at_the_top": {"bonds_to_the_slab_Å": {"Co1–Si(s)": [2.3], "Co1–Co(s)": [2.78], "C2–Si(s)": [1.94], "C14–Si(s)": [1.99]}, "own_bonds_Å": {"C2–C5": 1.49, "C5–C7": 1.35, "Co1–C10": 1.75, "C10–O11": 1.15, "Co1–C12": 1.75, "C12–O13": 1.16, "Co1–C14": 1.98, "C14–O15": 1.19}, "bader_charge_e": -1.23, "bader_charges_e": {"Co1": 0.42, "C2": -0.59, "C5": -0.03, "C7": -0.06, "C10": 0.94, "O11": -1.11, "C12": 0.86, "O13": -1.12, "C14": 0.38, "O15": -1.06}, "work_function_eV": {"the_layer_alone": 4.3, "with_it": 4.74}, "wavenumbers_cm-1": "103i 43 52 64 75 95 98 110 128 143 162 201 227 230 306 345 352 368 387 423 458 531 533 539 554 650 723 918 926 973 1038 1092 1170 1289 1371 1415 1599 1722 1943 1999 2916 2989 3030 3053 3141", "to_the_nearest_spectators_Å": ["H6–H(l) 2.15", "H3–H(l) 2.22", "H4–H(l) 2.37"], "structure_Å": "Co1 0.00 0.00 1.83; C2 2.24 2.88 2.14; H3 3.04 3.63 2.29; H4 1.31 3.31 2.54; C5 2.58 1.60 2.82; H6 3.40 1.02 2.39; C7 1.95 1.10 3.90; H8 1.17 1.66 4.41; H9 2.25 0.15 4.34; C10 -0.94 -1.08 2.83; O11 -1.59 -1.75 3.51; C12 -0.67 1.46 2.52; O13 -1.09 2.35 3.14; C14 1.43 -1.37 1.88; O15 1.91 -2.02 2.75; Co(s) 1.01 0.85 -0.61; Si(s) -1.14 0.89 0.05; Si(s) 2.12 2.74 0.21; Si(s) 2.06 -1.05 0.02; H(l) 5.42 0.86 1.68; H(l) 4.71 3.31 0.86; H(l) 0.21 4.65 0.91"}}, "notes": ["Co(CH2CHCH2)(CO)3* is bound differently on the clean face (no bond to the slab), so the two faces' values are of unlike states.", "On the clean face, the reactants are still whole on both sides of the saddle, so it only changes how they're bound.", "In RPBE the reactant lies above the free molecule at this structure, so barriers and rates from that state mean little there."], "doubts": ["The barrier to getting through the layer from the gas has no estimate here, and may be what limits this step."], "run_times": ["a search for a fragment's layers with the learned potential PET-MAD (179 atoms): 4,039 s on 16 vCPUs (Intel Xeon).", "anneals by molecular dynamics, and relaxations with a learned potential, and not DFT (156 atoms): 36 s on one shared H100.", "relaxations with a learned potential, and not DFT (156 atoms): 1 s on one shared H100.", "rev-vdW-DF2 relaxation of a slab in our DFT code, 4 runs (156 atoms): 91 to 229 s each on 16 vCPUs (AMD EPYC, Intel Xeon).", "rev-vdW-DF2 single point on a slab in our DFT code, with a search for lower electronic states, 4 runs (156 to 171 atoms): 85 to 1,612 s each on 16 vCPUs (AMD EPYC, Intel Xeon).", "a search for a fragment's poses with the learned potential PET-MAD (159 atoms): 2,189 s on 16 vCPUs (AMD EPYC).", "a search for a step's saddles with the learned potential PET-MAD, 3 runs (159 to 171 atoms): 4,726 to 8,246 s each on 16 vCPUs (AMD EPYC, Intel Xeon).", "a search for a fragment's poses among spectators with the learned potential PET-MAD (171 atoms): 970 s on 16 vCPUs (AMD EPYC).", "rev-vdW-DF2 search for a saddle and its ends in our DFT code, with the learned potential PET-MAD choosing the steps, 2 runs (171 atoms): 2,515 to 5,136 s each on 16 vCPUs (Intel Xeon).", "r²SCAN+rVV10 single point on a slab in our DFT code, with a search for lower electronic states, 2 runs (156 to 171 atoms): 714 to 879 s each on 16 vCPUs (Intel Xeon).", "optB88-vdW single point on a slab in our DFT code, with a search for lower electronic states, 2 runs (156 to 171 atoms): 81 to 155 s each on 16 vCPUs (AMD EPYC, Intel Xeon).", "RPBE single point on a slab in our DFT code, with a search for lower electronic states, 2 runs (156 to 171 atoms): 118 to 119 s each on 16 vCPUs (AMD EPYC, Intel Xeon).", "rev-vdW-DF2 force constants of an adsorbate by finite differences in our DFT code, 3 runs (171 atoms): 925 to 2,058 s each on 16 vCPUs (AMD EPYC, Intel Xeon)."]}